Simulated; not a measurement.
{"formula": "TiFe2Pd6", "space_group": "Fmmm", "property": "magnetocrystalline anisotropy and orbital moments", "method": {"name": "r²SCAN with spin–orbit coupling, in the projected form, by second variation, summed by tetrahedra", "program": "dft", "known_error": "On 20 ferromagnetic metals in our tests, given their measured structures and orders, it had the measured easy direction for 16 and the anisotropy constant within a factor of two for 10, but another order can reverse its sign. r²SCAN has no unique form for spins that can tilt. On 60 random magnets with small cells, in the DFT code but with smearing, older PAW data and coarser k-meshes, the spin–orbit part in its multicollinear form, which we trust less, differed from the projected form's by a median of 21%, and had the other sign for 6. In the projected form, second variation came within 10% of self-consistent runs for 56 of the 58 of those that had both."}, "notes": ["These values belong to the calculated collinear order, which may well not be the real one, and another order would have others.", "The anisotropy field is 2K/M, the magnetic hardness is √(K/μ₀M²), and the bound on the energy product is for a coercivity as large as that field.", "The anisotropy is for 0 K, and includes the dipolar energy. We haven't tested the orbital moments against measurements.", "An element's sites are numbered as they come in the structure.", "The remaining notes are on the crystal's structure and ground state.", "r²SCAN puts the magnetic metals Cr, Fe and Co too low in energy beside many of their compounds, so one that has been made can seem unstable, most of all where that element is among its competing phases.", "r²SCAN can give a metal moments that are too large, or that the real one lacks, and can choose the wrong order."], "caution": "The crystal's structure or ground state is in some doubt; see the notes after the results.", "structure": {"cell": {"a": 4.399, "b": 9.09, "c": 13.17}, "sites": [["Ti", "4a", 0, 0, 0], ["Fe", "8i", 0, 0, 0.3322], ["Pd", "8h", 0, 0.3455, 0], ["Pd", "16m", 0, 0.1539, 0.1662]], "relaxed_in": "r²SCAN", "starting_structure": "a calculated one from the Alexandria database"}, "values": {"anisotropy_constant_MJ_per_m3": 0.36, "anisotropy_energy_meV_per_magnetic_atom": 0.15, "easy_axis": "b", "hard_axis": "a", "direction_is_clear_of_the_k_point_error": true, "anisotropy_field_T": 1.4, "magnetic_hardness_parameter": 1.05, "bound_on_the_energy_product_kJ_per_m3": 81, "spin_magnetisation_T": 0.64, "orbital_moments_μB": {"spins along b": {"Ti": -0.008, "Fe": 0.058, "Pd1": 0.015, "Pd2": 0.02}, "spins along c": {"Ti": -0.001, "Fe": 0.047, "Pd1": 0.011, "Pd2": 0.023}}}, "ground_state": {"method": "r²SCAN", "program": "dft", "energy_above_hull_meV_per_atom": 65, "magnetic_order": "ferromagnetic", "kind_of_order_is_decided_in_this_method": false}, "notes_on_the_results": {"notes": ["Spin–orbit coupling is added to the collinear state by second variation. In r²SCAN the spin moments within atomic spheres are Ti −0.28, Fe 3.44, Pd1 0.11, Pd2 0.18 μB.", "The easiest direction is b. Spins along c cost 0.146 meV per magnetic atom more, and along a, the hardest, 0.215. The barrier between the first two is K = 0.356 MJ/m³, to within about 0.026 from the k-points and how they are summed.", "In meV per magnetic atom, the energy along c less that along b is made of +0.173 from spin–orbit coupling in second variation with smearing, −0.021 from removing the smearing and −0.006 from the dipolar fields between the atoms (without a sample's shape). Half the change in each element's spin–orbit energy is Ti −0.017, Fe +0.229, Pd −0.038. That splits what two elements cause together equally between them, and would add up to the first part if second order were exact.", "Orbital moments are means over a site's atoms, projected on orthogonalised (Löwdin) atomic orbitals, in second variation, and positive where parallel to the atom's spin.", "The dipolar part is summed over the spin density of the run without spin–orbit coupling. It leaves out each atom's field on itself, taking an atom to be all the points that lie nearest to it. With touching spheres as the atoms, it would be −0.005 meV per magnetic atom, in place of −0.006.", "In its projected form, r²SCAN sees the spin density only along the direction that is being tested, so a tilt of the spins away from that direction has no exchange field.", "The finest k-mesh has 2,592 points. The directions' energies are summed on it by tetrahedra, which have no smearing but converge more slowly with the k-mesh. The density, the spin and orbital moments and the elements' shares have a Gaussian smearing of 0.1 eV. The PAW data and the cutoff, of 561 eV, are the defaults of the DFT code.", "The remaining notes are on the crystal's structure and ground state.", "The magnetic order is undecided, since the lowest states are too close to rank with confidence."]}, "run_times": {"this_property": ["r²SCAN single point (9 atoms, 324 k-points, spin-polarised): 28 s on 4 vCPUs (Intel Xeon).", "NumPy and SciPy, dipolar sum over the spin density: 6 s on 4 vCPUs (Intel Xeon).", "r²SCAN single point with force-theorem magnetic anisotropy, continued from the converged state (9 atoms, 324 k-points, 2,592-point k-mesh for the non-self-consistent bands, spin-polarised): 4.5 min on 4 vCPUs (Intel Xeon).", "Together these used 20 vCPU-minutes."]}}